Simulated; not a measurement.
{"formula": "Ba2LaAg5S6", "space_group": "C2/m", "property": "surface energy and band edges", "of": {"face": "(0 0 1)", "terminations": ["S, with Ag at 0.72 Å beneath it as cut", "AgS, with Ba at 0.40 Å beneath it as cut"]}, "method": {"name": "r²SCAN on a slab", "program": "dft"}, "notes": ["The cut breaks 6.7 Ag–S (2.56 to 2.71 Å) and 6.7 Ba–S (3.22 Å) bonds per nm², besides 3.3 Ag–Ag (2.84 Å) contacts, for the two new faces together.", "The slab's two sides differ, so its energy and stress are their means, and any pair of numbers is in the order of the terminations.", "The slab is bare and stoichiometric. A learned potential (PET-OMat) chose its cut.", "The remaining notes are on the crystal's structure and ground state.", "r²SCAN puts Cu's and Ag's filled d levels too high, so such a compound's gap is typically 0.6 to 1.1 eV too narrow, and can close."], "caution": "Some of these results are doubtful; see the notes after them.", "values": {"mean_surface_energy_J_per_m2": null, "ionisation_energy_eV": null, "electron_affinity_eV": null}, "structure": {"cell": {"a": 14.033, "b": 4.266, "c": 11.261, "beta": 94.75}, "sites": [["Ag", "2a", 0, 0, 0], ["Ag", "4i", 0.0195, 0, 0.2533], ["Ag", "4i", 0.3563, 0, 0.0358], ["Ba", "4i", 0.251, 0, 0.709], ["La", "2d", 0, 0.5, 0.5], ["S", "4i", 0.1322, 0, 0.4477], ["S", "4i", 0.1581, 0, 0.0996], ["S", "4i", 0.414, 0, 0.2574]], "relaxed_in": "r²SCAN", "starting_structure": "a measured one from the Crystallography Open Database", "slab": {"atoms": 56, "thickness_A": 22.4, "surface_cell": {"a": 7.33, "b": 8.53, "gamma": 73.1}}}, "ground_state": {"method": "r²SCAN", "program": "dft", "energy_above_hull_meV_per_atom": 0, "magnetic_order": "none"}, "notes_on_the_results": {"notes": ["As cut, the slab has an electric field inside, from a polar cut or from charge that passes between its sides, and it wasn't relaxed. Another termination of this face needn't have one. Such a field tilts a slab's levels, and makes its energy depend on its thickness. So its figures are unreliable, and none is given as a value."], "on_the_method": {"known_error": "None applies, since it gives no value."}}, "run_times": {"this_property": ["The learned potential PET-OMat, first guess at the structure, which DFT may not use (14 atoms): 10 s on 4 vCPUs (AMD EPYC).", "The learned potential PET-OMat, screening and relaxations of candidate slabs, 4 runs (at most 128 atoms): from 46 s (1 face) to 9.4 min (16 faces) on 16 vCPUs (AMD EPYC), summing to 13 min.", "r²SCAN relaxation in a fixed cell, 6 runs (4 k-points, cell with vacuum): from 27 s (42 atoms, 5 steps) to 1.7 min (112 atoms, 5 steps) on 16 vCPUs (AMD EPYC), summing to 5.6 min.", "r²SCAN single point, 12 runs: from 12 s (28 atoms, 3×3×3 k-mesh) to 2.5 min (56 atoms, 56 k-points, cell with vacuum) on 16 vCPUs (AMD EPYC), summing to 10 min.", "r²SCAN single point, 4 runs: from 18 s (14 atoms, 48 k-points) to 37 s (42 atoms, 3 k-points, cell with vacuum) on 4 vCPUs (AMD EPYC), summing to 95 s.", "r²SCAN single point with band energies, 3 runs (cell with vacuum): from 2.1 min (70 atoms, 10 k-points, bands at 21 k-points) to 3.6 min (112 atoms, 4 k-points, bands at 14 k-points) on 16 vCPUs (AMD EPYC), summing to 7.8 min.", "r²SCAN single point with band energies, 2 runs (14 atoms, bands at 1 k-point): 10 s (24 k-points) and 12 s (36 k-points) on 4 vCPUs (AMD EPYC).", "HSE06 single point with band energies (14 atoms, 36 k-points, bands at 2 k-points): 31 s on 16 vCPUs (AMD EPYC).", "HSE06 single point, 3 runs (cell with vacuum): from 62 s (42 atoms, 3 k-points) to 2.8 min (70 atoms, 2 k-points) on 16 vCPUs (AMD EPYC), summing to 5.5 min.", "Together these used 11 vCPU-hours.", "These runs were for 4 cuts of its faces together."]}}